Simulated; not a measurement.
{"material": "amorphous Sb₅₇Se₄₃", "family": "selector and phase-change alloys", "design": {"base": "Sb", "second": "Se", "second_percent": 43, "third": null, "third_percent": 0, "fourth": null, "fourth_percent": 0}, "nominal_atomic_percent": {"Sb": 57.0, "Se": 43.0}, "method": "One cell of this glass, which learned potentials quenched from the melt and DFT then relaxed. One cell's values scatter about the glass's. The melts were cooled under a load, which was chosen to bring six trial glasses near their measured densities. So fast a quench leaves more disorder than a real glass has, and the composition may really crystallise or unmix. VASP then calculated the cells in r²SCAN+rVV10 at one k-point, without spin. A learned potential proposes how the ions follow a strain or a field, and directions in which it slides are pinned. That can leave one cell's modulus a fifth too high. The moduli are Voigt's averages, an upper bound. Neighbours are counted within 0.4 Å of the sum of their covalent radii but not across four-membered rings, and their means are over the atoms. The mean bond length averages each kind of bond's median. The formation energy is from the elements' crystals and molecules, with no correction. The electrons' responses are plain r²SCAN's. The spectrum is of independent electrons on a finer mesh, with the empty bands raised by HSE06's shift. Tauc's line is fitted where α is 100,000 to 400,000 per cm. The index is at 1550 nm, from that spectrum alone. The index leaves out the defects' absorption, below the Tauc gap or under 0.25 eV in r²SCAN. A nearly gapless cell's index can be a fifth from the others'.", "check_against_measurements": {"summary": "Against measurements on chalcogenide films and glasses, this method's mean error, and its root-mean-square error in a change, were: density 3% low and 4% (32 cases, and 1 with no value); Young's modulus 14% low and 20% (32 cases); index 7% high and 11% (18 cases); dielectric constant κ 4% high and 24% (8 cases, and 2 with no value); Tauc gap 22% low and 29% (27 cases). Over amorphous materials of all sorts, they were 1% high and 2% for 50 bond lengths, and 1% high and 13% for 53 coordination numbers. Between like materials the Tauc gap did no better than predicting no change. There were too few cases to judge dielectric constant κ. No formation energy or thermal conductivity was compared.", "properties": {"density": {"bar": "met", "least_change_taken_as_resolved": "10%"}, "Young's modulus": {"bar": "missed, with an error in a change of 20%, against a bar of 13% and 44% for predicting no change", "least_change_taken_as_resolved": "22%"}, "refractive index": {"bar": "missed, with an error in a change of 11%, against a bar of 3.5% and 22% for predicting no change", "least_change_taken_as_resolved": "13%"}, "mean bond length": {"bar": "missed, with an error in a change of 2.7% among films, against a bar of 2% and 22% for predicting no change", "least_change_taken_as_resolved": "4%"}, "mean coordination number": {"bar": "missed, with an error in a change of 13% (15% among films), against a bar of 10% and 69% for predicting no change", "least_change_taken_as_resolved": "17%"}}, "failed": {"Tauc gap, between like materials": "an error in a change of 29%, against a bar of 9% and 24% for predicting no change"}}, "atoms_in_the_cell": {"Sb": 58, "Se": 44}, "density_g_per_cm3": 5.581, "youngs_modulus_gpa": 23.724, "mean_coordination": 2.706, "mean_bond_length_angstrom": 2.74, "formation_energy_ev_per_atom": -0.081, "refractive_index": 4.54, "tauc_gap_ev": 0.652, "bulk_modulus_gpa": 20.069, "shear_modulus_gpa": 9.104, "hse06_gap_between_levels_at_gamma_ev": 0.82, "failures": ["It gave no response to a field. The electrons didn't reach self-consistency."], "structure_from_the_learned_potential": {"cubic_cell_side_angstrom": 14.433, "positions_angstrom": {"Sb": [[1.831, 14.024, 7.717], [5.47, 11.557, 6.788], [7.087, 12.76, 3.042], [10.651, 8.908, 11.116], [10.84, 2.91, 5.778], [0.456, 0.363, 4.562], [13.47, 6.149, 6.293], [4.326, 11.78, 9.417], [4.12, 6.794, 7.551], [8.019, 6.846, 6.869], [12.581, 10.233, 14.361], [8.462, 10.449, 14.148], [8.695, 5.313, 11.135], [2.11, 4.082, 4.038], [3.708, 4.656, 10.301], [5.773, 8.286, 5.681], [5.823, 3.416, 8.816], [7.127, 4.509, 5.341], [9.613, 11.978, 9.827], [6.389, 14.351, 6.555], [1.349, 13.423, 10.493], [5.944, 10.039, 1.214], [13.087, 1.797, 8.488], [10.658, 11.568, 3.467], [5.544, 7.535, 14.159], [10.861, 13.828, 5.236], [4.173, 2.931, 13.907], [3.035, 11.905, 5.191], [10.857, 9.401, 6.84], [9.571, 4.08, 3.375], [4.419, 11.323, 13.554], [8.647, 1.539, 10.228], [12.362, 0.791, 3.218], [8.264, 7.917, 12.417], [9.687, 1.76, 1.633], [1.812, 8.481, 14.022], [0.972, 4.954, 1.483], [2.896, 9.494, 8.545], [12.97, 14.259, 10.624], [5.741, 2.058, 2.974], [14.032, 11.103, 10.496], [12.629, 3.688, 13.095], [3.418, 9.652, 3.239], [1.361, 3.465, 13.104], [13.773, 6.192, 10.335], [0.786, 14.261, 14.353], [10.21, 6.661, 0.16], [12.571, 0.778, 13.34], [1.415, 2.527, 8.006], [0.808, 8.472, 4.09], [13.243, 13.009, 1.608], [6.37, 9.537, 10.458], [3.886, 14.313, 2.48], [7.81, 7.917, 2.823], [7.218, 14.32, 13.462], [11.719, 5.806, 2.706], [8.498, 0.658, 4.078], [4.729, 0.772, 8.752]], "Se": [[1.336, 5.879, 12.163], [11.256, 5.102, 7.105], [1.397, 10.349, 6.608], [0.085, 3.202, 5.53], [11.504, 11.617, 8.08], [4.318, 1.075, 5.286], [7.962, 5.794, 1.284], [4.464, 13.907, 14.319], [0.211, 11.427, 13.013], [8.296, 10.927, 4.456], [12.707, 3.773, 10.461], [7.285, 2.181, 0.484], [9.928, 4.089, 13.174], [3.978, 8.59, 12.331], [10.529, 6.611, 9.826], [1.202, 8.995, 10.401], [4.7, 4.28, 6.581], [8.164, 10.135, 8.637], [9.531, 7.232, 4.66], [5.216, 4.808, 12.432], [8.572, 2.874, 7.065], [8.908, 14.1, 8.429], [10.156, 9.084, 1.482], [5.662, 6.515, 3.764], [9.638, 0.241, 12.22], [2.441, 2.364, 10.843], [6.058, 6.84, 9.329], [0.374, 12.304, 3.547], [6.153, 1.134, 11.048], [12.279, 10.063, 4.785], [14.397, 7.408, 1.756], [6.877, 11.741, 12.094], [10.944, 11.602, 13.002], [8.732, 12.892, 0.972], [13.721, 13.924, 6.874], [1.757, 1.428, 1.896], [4.472, 4.119, 1.782], [3.287, 6.968, 1.093], [12.498, 8.048, 12.787], [2.254, 10.695, 1.079], [2.285, 6.506, 5.004], [13.0, 8.295, 7.805], [0.774, 5.626, 8.247], [13.066, 3.757, 1.78]]}}, "structure_relaxed_by_dft": {"cubic_cell_side_angstrom": 14.636, "positions_angstrom": {"Sb": [[1.724, 14.255, 7.829], [5.361, 11.765, 6.593], [7.231, 12.879, 2.768], [10.89, 9.064, 11.34], [11.132, 2.965, 5.818], [0.362, 0.318, 4.629], [13.57, 6.323, 6.582], [4.325, 11.571, 9.25], [4.319, 6.8, 7.696], [8.379, 6.648, 6.838], [12.887, 10.464, 14.473], [8.582, 10.444, 14.238], [9.032, 5.345, 11.277], [2.166, 4.361, 4.248], [3.849, 4.691, 10.527], [6.118, 8.225, 5.942], [5.969, 3.348, 9.072], [7.356, 4.375, 5.314], [9.443, 11.942, 9.887], [6.145, 14.603, 6.542], [1.42, 13.665, 10.64], [6.091, 10.118, 1.104], [13.23, 1.797, 8.656], [10.844, 11.732, 3.503], [5.588, 7.662, 14.216], [10.927, 14.054, 5.207], [4.032, 2.891, 14.054], [2.825, 12.121, 5.196], [10.986, 9.582, 7.02], [9.826, 4.167, 3.479], [4.588, 11.647, 13.774], [8.652, 1.273, 10.184], [12.503, 0.882, 3.275], [8.462, 7.935, 12.501], [9.812, 1.874, 1.698], [1.932, 8.746, 14.316], [0.996, 5.09, 1.639], [2.633, 9.494, 8.31], [13.257, 14.495, 10.847], [5.866, 2.336, 2.836], [14.344, 11.298, 10.68], [12.698, 3.781, 13.358], [3.393, 9.833, 3.349], [1.312, 3.637, 13.205], [14.049, 6.318, 10.632], [0.819, 14.591, 0.016], [10.37, 6.753, 0.212], [12.807, 0.842, 13.547], [1.363, 2.596, 8.057], [0.826, 8.703, 4.182], [13.313, 13.342, 1.52], [6.326, 9.547, 10.427], [3.914, 0.097, 2.905], [7.891, 8.02, 2.835], [7.443, 14.28, 13.516], [11.878, 6.01, 2.858], [8.569, 0.555, 3.972], [4.715, 0.811, 8.928]], "Se": [[1.512, 6.063, 12.389], [11.45, 5.043, 7.378], [1.056, 10.816, 6.682], [0.156, 3.26, 5.632], [11.521, 11.795, 8.309], [4.06, 1.213, 5.395], [8.071, 5.95, 1.252], [5.115, 13.977, 0.3], [0.369, 11.592, 13.19], [8.439, 11.128, 4.316], [13.147, 3.826, 10.792], [7.38, 2.185, 0.65], [10.005, 3.947, 13.314], [3.995, 8.852, 12.508], [10.933, 6.691, 10.103], [1.308, 9.172, 10.494], [4.975, 4.327, 6.804], [8.114, 10.107, 8.569], [9.715, 7.484, 4.747], [5.314, 4.693, 12.695], [8.791, 2.68, 6.941], [8.575, 13.979, 8.431], [10.242, 9.153, 1.397], [5.793, 6.65, 3.904], [9.858, 14.598, 12.011], [2.484, 2.476, 11.07], [6.091, 6.954, 9.65], [0.135, 12.529, 3.522], [6.154, 0.957, 11.178], [12.377, 10.249, 4.944], [0.067, 7.541, 1.882], [6.865, 11.983, 12.215], [11.272, 11.731, 13.033], [8.998, 12.953, 0.804], [13.793, 14.215, 7.047], [1.773, 1.507, 2.085], [4.427, 4.171, 1.665], [3.433, 7.202, 1.116], [12.748, 8.215, 13.007], [2.343, 10.946, 1.209], [2.256, 6.765, 5.254], [13.144, 8.488, 8.022], [0.723, 5.736, 8.433], [13.3, 3.943, 1.986]]}}, "run_times": ["melt and quench on a learned NEP in LAMMPS, and an anneal on PET-MAD-S 1.6, 6 runs (98 to 102 atoms): 1,080 to 1,326 s each on 4 vCPUs (AMD EPYC).", "r²SCAN+rVV10 relaxation in VASP, 6 runs (98 to 102 atoms): 431 to 912 s each on 16 vCPUs (AMD EPYC, Intel Xeon).", "r²SCAN response to a field in VASP, 3 runs (98 to 102 atoms): 1,138 to 4,802 s each on 16 vCPUs (AMD EPYC, Intel Xeon).", "r²SCAN+rVV10 force constants in VASP, 2 runs (98 to 102 atoms): 400 to 585 s each on 16 vCPUs (AMD EPYC, Intel Xeon).", "r²SCAN+rVV10 elastic constants in VASP, 5 runs (98 to 102 atoms): 601 to 1,098 s each on 16 vCPUs (AMD EPYC, Intel Xeon).", "HSE06 levels in VASP, 4 runs (98 to 102 atoms): 137 to 246 s each on 16 vCPUs (AMD EPYC, Intel Xeon).", "r²SCAN optical spectrum in VASP, 4 runs (98 to 102 atoms): 385 to 674 s each on 16 vCPUs (AMD EPYC, Intel Xeon).", "r²SCAN+rVV10 elastic constants in VASP, with no result: 808 s on 16 vCPUs (Intel Xeon).", "r²SCAN response to a field in VASP, with no result: 8,753 s on 16 vCPUs (AMD EPYC)."]}